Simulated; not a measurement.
{"formula": "Cs2HgGeS4", "space_group": "C2", "property": "spin–orbit splittings at the band edges", "method": {"name": "r²SCAN with spin–orbit coupling", "program": "dft", "known_error": "In our tests on 11 semiconductors with no atom heavier than tellurium, r²SCAN's split-off energies were typically 5% under the measured ones (in Carrier and Wei, arXiv:cond-mat/0403409), while its gaps are usually too narrow, and its spin splittings have had only one test against measurement (Sakano et al., arXiv:1205.3005)."}, "notes": ["The bands, and so the gap, were made self-consistent with spin–orbit coupling, with no atom moved.", "Coordinates of k are in the reciprocal axes of the conventional cell.", "The remaining notes are on the crystal's structure and ground state.", "The gap in r²SCAN+rVV10 is typically 20 to 30% too narrow, by our tests."], "values": {"r²SCAN_gap_without_the_coupling_eV": 2.51, "r²SCAN_gap_with_the_coupling_eV": 2.5, "valence_top_at": "near k = (0.17, 0.01, 0.12)", "conduction_bottom_at": "Γ", "valence_spin_splitting_meV": 24, "conduction_spin_splitting_meV": 0, "conduction_spin_splitting_coefficient_α_eV_Å": "under 0.05"}, "structure": {"cell": {"a": 10.423, "b": 8.532, "c": 7.263, "beta": 131.42}, "sites": [["Cs", "2a", 0, 0, 0], ["Cs", "2b", 0, 0.8172, 0.5], ["Hg", "2a", 0, 0.4784, 0], ["Ge", "2b", 0, 0.3034, 0.5], ["S", "4c", 0.1343, 0.4622, 0.4191], ["S", "4c", 0.2061, 0.1829, 0.8412]], "relaxed_in": "r²SCAN+rVV10", "starting_structure": "a calculated one from the Alexandria database"}, "ground_state": {"method": "r²SCAN+rVV10", "program": "dft", "energy_above_hull_meV_per_atom": 30, "magnetic_order": "none"}, "notes_on_the_results": {"notes": ["Without the coupling, neither edge is a threefold level that lies clear of the other bands, so no split-off energy is given.", "Spins at the valence edge: the band's two branches lie 24 meV apart, with their spins roughly along [1 0 1]. The edge is a valley away from the k-points at which time reversal makes them meet, so it has no linear coefficient. Of such points the band comes nearest to the edge at the zone-boundary point k = (0, 0, 0.5), 75 meV lower, near which its branches part by 2αk, with α of 0.16 eV Å along [3 0 −2], 0.07 along [0 1 0], and next to nothing at right angles to both.", "Spins at the conduction edge: the band's two branches lie within 1 meV of each other. Near Γ they have no splitting that is linear in k, or one with a coefficient under 0.05 eV Å. The fit gives about 0.040, which is too small to be resolved here."]}, "run_times": {"this_property": ["r²SCAN single point, 2 runs (8 atoms): 16 s (45 k-points) and 24 s (180 k-points) on 4 vCPUs (Intel Xeon).", "r²SCAN single point with band energies, 3 runs (8 atoms, 45 k-points): from 16 s (bands at 20 k-points) to 25 s (bands at 69 k-points) on 4 vCPUs (Intel Xeon), summing to 62 s.", "r²SCAN+SOC single point with band energies (8 atoms, 45 k-points, with a search for the band edges over many further k-points): 53 s on 16 vCPUs (Intel Xeon).", "Together these used 21 vCPU-minutes."]}}